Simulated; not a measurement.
{"formula": "LiNiCr4Se8", "space_group": "F-43m", "property": "magnetic ground state among collinear orders", "method": {"name": "r²SCAN", "program": "dft", "known_error": "On metals of V to Ni other than oxides and halides in our tests, it told rightly whether a magnet has a net moment or is an antiferromagnet in 82 of 96, made strong magnets' net moments 14% too large on average, and gave moments to 13 of 22 that have no magnetic order. Its competing phases and elements may have used any of our builds. Put on one zero, their energies agreed within 0.13 meV per atom in nine of ten, but about one magnetic run in fifty ended in another state."}, "notes": ["The moments are spins alone, and a site's is that within a sphere whose radius is about 0.4 of its atom's shortest bond.", "A label such as Se1 counts that element's sites, in the structure's order.", "The polarisation is averaged over about 0.1 eV.", "Moments that are too large can reverse the polarisation's sign, as they do in iron.", "In our tests r²SCAN made most magnetic metals' net moments too large, a few by over half. A weak moment can be several times too large, and even a large one may not be real.", "Without a U, r²SCAN can turn an insulating sulfide or selenide with moments into a metal, as r²SCAN did GaV₄S₈ in our tests, though most such metals had no gap in HSE06 either."], "caution": "Some of these results are doubtful; see the notes after them.", "structure": {"cell": {"a": 10.435}, "sites": [["Li", "4a", 0, 0, 0], ["Ni", "4c", 0.25, 0.25, 0.25], ["Cr", "16e", 0.6271, 0.6271, 0.6271], ["Se", "16e", 0.3813, 0.3813, 0.3813], ["Se", "16e", 0.8652, 0.8652, 0.8652]], "relaxed_in": "r²SCAN", "starting_structure": "a calculated one, made by putting other elements into a structure from the Materials Project or the Crystallography Open Database and relaxing it with the learned potential PET-OMat"}, "values": {"magnetic_order": "ferrimagnetic", "kind_of_order_is_decided_in_this_method": true, "net_moment_μB_per_formula_unit": 9.17, "magnetisation_T": 0.38, "site_moments_μB": {"Ni": -1.3, "Cr": 2.83, "Se1": -0.18, "Se2": -0.16}, "list_of_orders_from_another_structure_or_filling": [{"order": "the ground state's order (spins opposed in none of the Cr–Cr pairs at 3.62 Å, none at 3.77 Å and all of the Cr–Ni pairs at 4.34 Å)", "energy_meV_per_magnetic_atom": -68}, {"order": "spins opposed in none of the Cr–Cr pairs at 3.62 Å, 2/3 at 3.77 Å and 2/3 of the Cr–Ni pairs at 4.34 Å", "energy_meV_per_magnetic_atom": -38}, {"order": "spins opposed in half of the Cr–Cr pairs at 3.62 Å, half at 3.77 Å and 3/4 of the Cr–Ni pairs at 4.34 Å", "energy_meV_per_magnetic_atom": -14.3}, {"order": "parallel spins (1.0 μB on Ni)", "energy_meV_per_magnetic_atom": 0}]}, "ground_state": {"method": "r²SCAN", "program": "dft", "energy_above_hull_meV_per_atom": 23}, "notes_on_the_results": {"notes": ["By their coarse meshes of k-points, the list's energies can be several meV off.", "The runs in the list of orders had another structure, spin state or filling of the orbitals than the ground state, so their energies don't measure the coupling of its spins.", "Spins are parallel out to 3.75 Å, and opposed in all of the Cr–Ni pairs at 4.33 Å.", "This is the lowest state found from 18 collinear starts. The list's distances and energies, per Ni or Cr atom, are from rougher runs with fewer k-points, on the structure to which parallel spins first relaxed. With the two compared states relaxed and with the full k-points, this state lies 47 meV per Ni or Cr atom below parallel spins. The list leaves out further states, from −9.7 up.", "Parallel spins gain 23 meV per Ni or Cr atom on leaving the crystal's symmetry, under which the electrons share a degenerate level's orbitals equally. That comes from filling some of those orbitals rather than others, together with the distortion, and mostly from the filling if the atoms hardly move. The comparison of the orders allows for it.", "It isn't a half-metal: the minority spin has a gap of 1.38 eV, but the Fermi level lies 0.18 eV below it."]}}